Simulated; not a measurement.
{"series": "Guests making the same hops into vacancies of amorphous Ru₇₂B₂₈, in which only the guest changes", "guest": "Cu", "host": "amorphous Ru₇₂B₂₈", "what": "One Cu atom on a site of Ru, hopping into a vacancy of that site's element beside it. A real glass needn't diffuse by vacancies, which can close up, above all when it's warm.", "method": "Plane-wave PAW DFT in our DFT code, in neutral cells at the host's own lattice, with a Gaussian smearing of 0.1 eV and no vibrational terms. r²SCAN relaxed the atoms to about 0.025 eV/Å, and ran climbing-image elastic bands to 0.06, at the one k-point (¼, ¼, ¼) and without the program's default test that a top has only one unstable direction. Its energies are single points with a search for lower electronic states, on a shifted 2×2×2 mesh, with a smooth cutoff centred on 510 eV, and are extrapolated to no smearing. PBEsol and RPBE have the same structures, scaled to the host's volume in that functional, with no relaxation or search of their own, so a very low barrier can come out negative. They start from r²SCAN's state, or for a foreign guest from V to Ni afresh, with a moment on it.", "search": "The learned potential PET-MAD-S 1.6 tried 24 random vacancies, each with up to three of its nearest like atoms. 24 stayed open at both ends of a hop with a barrier, and each took its easiest such hop. r²SCAN ran 12 of them for the host's own atom, and these are among those that it confirmed. So they aren't a fair sample of all its sites, and probably favour that atom over a guest. A guest starts from that atom's band. The potential also relaxed three bowed paths for it, and r²SCAN ran the lowest that went another way, if that was about as low. Other neighbours' hops, and the vacancy's way back round the guest, weren't tried.", "definitions": "The substitution energy is that of exchanging a host atom for the guest, with both elements as reservoirs. It and the binding count from any lower state to which the host relaxed once its atom was put back (host_settled_by_eV). A vacancy's formation energy is against its own element too. The binding is positive where the guest makes the vacancy cheaper to form. The barrier is the path's top over its start. The activation over the host's own atom is the guest's barrier, less that atom's on the same hop and less the binding. An element's reference is its crystal, relaxed in each functional: face-centred cubic Cu; hexagonal close-packed Ru. A rate is (kT/h) exp(−barrier/kT), with that prefactor assumed, for a guest that is already at the start. It ignores the hop back, and so is no rate of diffusion. Neighbours lie within 0.45 Å of the sum of the two covalent radii. Charges and volumes are Bader's, and are null where the program warned of unstable basins at or beside the guest, and for Be, whose charges proved erratic. Moments are Hirshfeld's, and in a host that is otherwise no magnet a small one on the cell alone may be an artefact. atoms_near lists those within 3.6 Å of the guest, by their x, y and z from it in Å. band is at the one k-point, and gives each image's distance of the guest from its start in Å, and its energy in eV. Of the other bands, an unfinished one was usually stopped as too high, so its top is no saddle, and one to no well ends under 0.05 eV below its top. band's_warnings are the program's own codes. estimated_change_at_a_relaxed_volume_eV comes from the pressures and the bulk modulus, and isn't included in any value.", "lab_check": "This missed its check. In 16 cases in Pd–Cu–Si and Fe–Ni–B glasses, changes between guests in the main method's mean activation over the host's own atom were set against those in measured activation energies of diffusion (as tabulated by Faupel et al., Rev. Mod. Phys., 2003). They were off by a mean of 0.92 eV, or 105% of their measured size, and 20 of the 45 over 0.3 eV had the right sign. No barrier, binding, substitution energy or vacancy's energy was checked by itself.", "known_errors": "Sites differ, and one guest's barriers in one host scatter by a median 60% of their mean. A missed path leaves a barrier too high. Twice as many bowed paths from another seed moved 48 barriers by a mean of 0.000 eV (0.0% of their mean size). Going from the one k-point to the mesh moved 1309 barriers of voids and vacancies by a mean of 0.05 eV (5% of their mean size), and a 3×3×3 mesh then moved 16 voids' barriers by a mean of 0.02 eV (1% of their mean size). VASP's r²SCAN, on the same structures, differed from 23 barriers by a mean of 0.005 eV (0.5% of their mean size). The test of a top's order left 13 voids' barriers unchanged, 12 of them in metallic glasses. Three more, in trial cells of nitrides, gave no comparison, as the repeat found a lower start. No larger cell was tried.", "the_host": {"cells": "3 periodic cells with no surface, chosen from four or five for a low energy and no strong Bragg peak, though so small a cell can be partly ordered or demixed. Learned potentials quenched them from the melt (NEP89, under 1 GPa, at about 10, 40 and 600 K/ps). The learned PET-MAD-S 1.6 annealed each briefly and kept whichever of 270 or more local disturbances, swaps of unlike atoms among them, lowered it, and r²SCAN relaxed it to about zero stress. Such a glass can still settle further, and a deposited film can be more porous, less pure or crystalline.", "atoms_in_a_cell": {"B": 30, "Ru": 78}, "in_r²SCAN_without_spin": {"density_g_cm3": 10.73, "one_cell's_rough_bulk_modulus_GPa": 310, "states_at_the_Fermi_level_per_eV_and_atom": 0.76, "mean_Bader_charges_e": {"B": -0.12, "Ru": 0.05}}}, "over_the_hops": {"on_Ru_sites": {"substitution_energy_eV": {"count": 4, "mean": {"r²SCAN": 0.22, "PBEsol": 0.23, "RPBE": 0.26}, "r²SCAN's_range": [-0.02, 0.55], "r²SCAN's_standard_error": 0.12, "methods'_agreement_beyond_0.05_eV": {"on_each_member's_sign": {"agree": 3, "disagree": 0, "too_close_to_tell": 1}, "on_each_pair's_order": {"agree": 6, "disagree": 0}}}, "binding_to_the_vacancy_eV": {"count": 4, "mean": {"r²SCAN": 0.04, "PBEsol": 0.05, "RPBE": 0.06}, "r²SCAN's_range": [-0.1, 0.14], "r²SCAN's_standard_error": 0.05, "methods'_agreement_beyond_0.05_eV": {"on_each_member's_sign": {"agree": 3, "disagree": 0, "too_close_to_tell": 1}, "on_each_pair's_order": {"agree": 3, "disagree": 2, "too_close_to_tell": 1}}}, "barrier_eV": {"count": 4, "mean": {"r²SCAN": 0.43, "PBEsol": 0.41, "RPBE": 0.36}, "r²SCAN's_range": [0.08, 0.85], "r²SCAN's_standard_error": 0.16, "methods'_agreement_beyond_0.05_eV": {"on_each_member's_sign": {"agree": 3, "disagree": 0, "too_close_to_tell": 1}, "on_each_pair's_order": {"agree": 5, "disagree": 0, "too_close_to_tell": 1}}}, "activation_over_the_host's_own_atom_eV": {"count": 4, "mean": {"r²SCAN": -0.41, "PBEsol": -0.4, "RPBE": -0.4}, "r²SCAN's_range": [-0.99, -0.04], "r²SCAN's_standard_error": 0.21, "methods'_agreement_beyond_0.05_eV": {"on_each_member's_sign": {"agree": 3, "disagree": 0, "too_close_to_tell": 1}, "on_each_pair's_order": {"agree": 5, "disagree": 1}}}}}, "hops": [{"hop": 1, "cell": 1, "between_sites_of": "Ru", "barrier_eV": {"r²SCAN": 0.08, "PBEsol": 0.02, "RPBE": -0.01}, "end_over_start_eV": {"r²SCAN": -0.38, "PBEsol": -0.4, "RPBE": -0.36}, "substitution_energy_eV": {"r²SCAN": 0.23, "PBEsol": 0.25, "RPBE": 0.28}, "binding_to_the_vacancy_eV": {"r²SCAN": -0.1, "PBEsol": -0.11, "RPBE": -0.1}, "activation_over_the_host's_own_atom_eV": {"r²SCAN": -0.35, "PBEsol": -0.28, "RPBE": -0.35}, "barrier_of_the_host's_own_atom_eV": {"r²SCAN": 0.53, "PBEsol": 0.41, "RPBE": 0.45}, "vacancy's_formation_energy_with_no_guest_eV": {"r²SCAN": 1.32, "PBEsol": 1.59, "RPBE": 1.26}, "log10_of_the_hop's_rate_per_s": {"100 °C": {"r²SCAN": 11.8, "PBEsol": 12.6, "RPBE": 12.9, "spread": 1.1}, "400 °C": {"r²SCAN": 12.5, "PBEsol": 13.0, "RPBE": 13.1, "spread": 0.6}}, "in_r²SCAN": {"with_no_vacancy": {"distance_from_the_site_Å": 0.1, "neighbours": {"B": {"count": 3, "shortest_Å": 2.03, "mean_Å": 2.17}, "Ru": {"count": 9, "shortest_Å": 2.56, "mean_Å": 2.71}}, "charge_e": 0.15, "volume_Å³": 10.1, "moment_μB": 0.0}, "at_the_start": {"neighbours": {"B": {"count": 3, "shortest_Å": 2.05, "mean_Å": 2.18}, "Ru": {"count": 8, "shortest_Å": 2.61, "mean_Å": 2.8}}, "charge_e": 0.23, "volume_Å³": 11.9, "moment_μB": 0.0, "atoms_near": "B 1.29 0.99 1.25; B -0.77 1.80 -1.06; B -0.10 -2.19 0.57; Ru -1.45 -1.95 -0.95; Ru -0.25 0.35 2.69; Ru 1.34 2.32 -0.51; Ru 0.10 0.66 -2.67; Ru -2.48 0.50 -1.10; Ru -1.99 -1.13 1.58; Ru -1.84 2.00 1.28; Ru 2.00 -1.17 1.96; Ru 3.19 0.73 0.19; Ru 0.30 -2.13 -2.81"}, "at_the_top": {"neighbours": {"B": {"count": 2, "shortest_Å": 2.02, "mean_Å": 2.16}, "Ru": {"count": 9, "shortest_Å": 2.59, "mean_Å": 2.92}}, "charge_e": 0.26, "volume_Å³": 12.5, "moment_μB": 0.0, "atoms_near": "B 0.78 1.25 1.38; B -0.68 -2.10 0.67; Ru -1.81 -1.59 -0.97; Ru -0.29 1.00 -2.45; B -1.17 2.20 -0.98; Ru 0.94 2.58 -0.38; Ru 1.70 -0.79 2.16; Ru -2.27 -0.67 1.72; Ru -1.82 2.07 1.05; Ru 2.90 1.19 0.42; Ru -2.86 0.80 -1.11; Ru -0.56 0.85 3.06; B 0.89 -2.86 1.20; Ru -0.02 -1.72 -2.82; Ru 0.34 -3.45 -0.79"}, "moving_most_across_the_top": "the guest", "at_the_end": {"neighbours": {"B": {"count": 2, "shortest_Å": 2.25, "mean_Å": 2.39}, "Ru": {"count": 11, "shortest_Å": 2.67, "mean_Å": 2.85}}, "charge_e": 0.27, "volume_Å³": 11.8, "moment_μB": 0.0}, "jump_Å": 1.86, "neighbours_left_behind": 6, "other_atoms_that_moved_over_1_Å": [], "band": [[0.0, 0.0], [0.1, 0.04], [0.5, 0.16], [1.1, 0.05], [1.6, -0.1], [1.7, -0.19], [1.9, -0.3], [1.9, -0.33]], "moved_with_spin": false, "rise_in_the_cell's_pressure_from_start_to_top_GPa": -0.03, "estimated_change_at_a_relaxed_volume_eV": {"barrier": 0.0}}}, {"hop": 2, "cell": 1, "between_sites_of": "Ru", "barrier_eV": {"r²SCAN": 0.38, "PBEsol": 0.37, "RPBE": 0.28}, "end_over_start_eV": {"r²SCAN": -0.01, "PBEsol": 0.02, "RPBE": -0.03}, "substitution_energy_eV": {"r²SCAN": 0.11, "PBEsol": 0.18, "RPBE": 0.13}, "binding_to_the_vacancy_eV": {"r²SCAN": 0.06, "PBEsol": 0.15, "RPBE": 0.07}, "activation_over_the_host's_own_atom_eV": {"r²SCAN": -0.24, "PBEsol": -0.34, "RPBE": -0.26}, "barrier_of_the_host's_own_atom_eV": {"r²SCAN": 0.56, "PBEsol": 0.57, "RPBE": 0.46}, "vacancy's_formation_energy_with_no_guest_eV": {"r²SCAN": 1.85, "PBEsol": 2.08, "RPBE": 1.79}, "log10_of_the_hop's_rate_per_s": {"100 °C": {"r²SCAN": 7.8, "PBEsol": 7.9, "RPBE": 9.2, "spread": 1.4}, "400 °C": {"r²SCAN": 10.3, "PBEsol": 10.4, "RPBE": 11.1, "spread": 0.8}}, "in_r²SCAN": {"with_no_vacancy": {"distance_from_the_site_Å": 0.2, "neighbours": {"B": {"count": 2, "shortest_Å": 2.21, "mean_Å": 2.22}, "Ru": {"count": 10, "shortest_Å": 2.53, "mean_Å": 2.73}}, "charge_e": 0.13, "volume_Å³": 10.6, "moment_μB": 0.0}, "at_the_start": {"neighbours": {"B": {"count": 2, "shortest_Å": 2.2, "mean_Å": 2.2}, "Ru": {"count": 8, "shortest_Å": 2.55, "mean_Å": 2.69}}, "charge_e": 0.16, "volume_Å³": 11.7, "moment_μB": 0.0, "atoms_near": "B -0.82 -1.71 -1.11; B -1.47 -0.14 -1.64; Ru 2.23 1.10 -0.55; Ru 0.34 -1.37 2.22; Ru -1.70 0.61 1.92; Ru -1.89 1.69 -0.72; Ru 0.45 -0.51 -2.56; Ru 1.39 1.27 1.92; Ru -2.62 -1.10 -0.07; Ru -0.09 2.90 0.43; B 2.85 -0.46 0.92; Ru 0.44 2.40 -2.29; B 2.39 -1.02 -2.15; Ru -1.11 -3.18 0.47; B -0.19 0.52 3.45; B 2.35 -2.00 1.82"}, "at_the_top": {"neighbours": {"B": {"count": 3, "shortest_Å": 2.22, "mean_Å": 2.32}, "Ru": {"count": 8, "shortest_Å": 2.61, "mean_Å": 2.92}}, "charge_e": 0.32, "volume_Å³": 12.0, "moment_μB": 0.0, "atoms_near": "B -1.52 -0.90 -1.34; B 1.39 -0.91 1.64; B 2.24 0.45 0.76; Ru -0.72 -0.58 2.44; Ru 1.56 2.04 -0.74; Ru -0.18 0.33 -2.68; Ru 0.78 2.09 1.73; B 1.76 -0.20 -2.26; Ru -1.75 -2.33 0.36; B -2.23 0.61 -1.90; Ru 2.61 -1.76 0.06; B 0.98 -2.92 -0.69; Ru 0.56 -2.83 1.42; Ru -2.32 1.46 1.70; Ru -3.24 -0.27 -0.23; Ru -0.38 -2.46 -2.16"}, "moving_most_across_the_top": "the guest", "at_the_end": {"neighbours": {"B": {"count": 5, "shortest_Å": 2.14, "mean_Å": 2.24}, "Ru": {"count": 9, "shortest_Å": 2.68, "mean_Å": 2.82}}, "charge_e": 0.32, "volume_Å³": 10.4, "moment_μB": 0.0}, "jump_Å": 2.26, "neighbours_left_behind": 6, "other_atoms_that_moved_over_1_Å": [], "band": [[0.0, 0.0], [0.0, 0.06], [0.1, 0.22], [0.6, 0.38], [1.1, 0.44], [1.6, 0.39], [1.8, 0.24], [2.0, 0.08], [2.1, 0.01], [2.2, -0.01], [2.3, -0.04]], "moved_with_spin": false, "rise_in_the_cell's_pressure_from_start_to_top_GPa": 0.21, "estimated_change_at_a_relaxed_volume_eV": {"barrier": 0.01}}}, {"hop": 3, "cell": 2, "between_sites_of": "Ru", "barrier_eV": {"r²SCAN": 0.4, "PBEsol": 0.42, "RPBE": 0.37}, "end_over_start_eV": {"r²SCAN": 0.28, "PBEsol": 0.27, "RPBE": 0.24}, "substitution_energy_eV": {"r²SCAN": -0.02, "PBEsol": -0.01, "RPBE": 0.02}, "binding_to_the_vacancy_eV": {"r²SCAN": 0.07, "PBEsol": 0.1, "RPBE": 0.09}, "activation_over_the_host's_own_atom_eV": {"r²SCAN": -0.04, "PBEsol": -0.02, "RPBE": -0.07}, "barrier_of_the_host's_own_atom_eV": {"r²SCAN": 0.37, "PBEsol": 0.34, "RPBE": 0.35}, "vacancy's_formation_energy_with_no_guest_eV": {"r²SCAN": 1.36, "PBEsol": 1.6, "RPBE": 1.32}, "log10_of_the_hop's_rate_per_s": {"100 °C": {"r²SCAN": 7.5, "PBEsol": 7.2, "RPBE": 8.0, "spread": 0.8}, "400 °C": {"r²SCAN": 10.2, "PBEsol": 10.0, "RPBE": 10.4, "spread": 0.4}}, "in_r²SCAN": {"with_no_vacancy": {"distance_from_the_site_Å": 0.0, "neighbours": {"B": {"count": 1, "shortest_Å": 2.18, "mean_Å": 2.18}, "Ru": {"count": 10, "shortest_Å": 2.49, "mean_Å": 2.65}}, "charge_e": 0.12, "volume_Å³": 10.5, "moment_μB": 0.0}, "at_the_start": {"neighbours": {"B": {"count": 1, "shortest_Å": 2.13, "mean_Å": 2.13}, "Ru": {"count": 9, "shortest_Å": 2.52, "mean_Å": 2.68}}, "charge_e": 0.16, "volume_Å³": 11.4, "moment_μB": 0.0, "atoms_near": "B -1.81 0.60 -0.95; Ru 1.51 -0.74 1.87; Ru 2.04 0.24 -1.62; Ru -0.42 -2.36 1.06; Ru -0.28 1.88 -1.82; Ru -1.66 2.02 0.61; Ru 1.55 -2.15 -0.51; Ru 2.09 1.67 0.52; Ru -2.55 -0.57 0.78; Ru 0.40 1.61 2.36; B 0.05 0.06 -3.01; B -1.83 0.88 2.33; B -2.70 -0.84 -1.34; Ru -0.81 -0.64 3.25"}, "at_the_top": {"neighbours": {"B": {"count": 3, "shortest_Å": 2.05, "mean_Å": 2.27}, "Ru": {"count": 9, "shortest_Å": 2.53, "mean_Å": 2.86}}, "charge_e": 0.26, "volume_Å³": 11.6, "moment_μB": 0.0, "atoms_near": "B -1.56 1.32 -0.18; B 0.44 0.65 -2.20; B -2.35 -0.22 -0.53; Ru 1.96 -1.56 0.32; Ru -0.09 -1.74 1.87; Ru 2.39 0.83 -0.82; Ru 0.09 2.50 -1.01; Ru -2.18 0.03 1.59; Ru -1.77 0.92 -2.29; B -0.41 -0.75 -2.97; Ru 1.78 -0.08 2.58; Ru 1.73 -1.09 -2.43; Ru -0.15 -3.21 -0.28; Ru -1.28 2.61 1.41; Ru -2.50 -2.35 0.53; Ru 2.43 2.28 1.33"}, "moving_most_across_the_top": "the guest", "at_the_end": {"neighbours": {"B": {"count": 4, "shortest_Å": 2.19, "mean_Å": 2.24}, "Ru": {"count": 11, "shortest_Å": 2.62, "mean_Å": 2.9}}, "charge_e": 0.31, "volume_Å³": 10.9, "moment_μB": 0.0}, "jump_Å": 2.06, "neighbours_left_behind": 4, "other_atoms_that_moved_over_1_Å": [], "band": [[0.0, 0.0], [0.2, 0.05], [0.5, 0.18], [0.8, 0.36], [1.1, 0.4], [1.3, 0.36], [1.8, 0.27], [2.1, 0.25]], "moved_with_spin": false, "rise_in_the_cell's_pressure_from_start_to_top_GPa": 0.09, "estimated_change_at_a_relaxed_volume_eV": {"barrier": 0.0}}}, {"hop": 4, "cell": 3, "between_sites_of": "Ru", "doubts": ["Some of these results are doubtful; see the notes after them."], "barrier_eV": {"r²SCAN": 0.85, "PBEsol": 0.82, "RPBE": 0.82}, "end_over_start_eV": {"r²SCAN": 0.16, "PBEsol": 0.05, "RPBE": 0.13}, "substitution_energy_eV": {"r²SCAN": 0.55, "PBEsol": 0.51, "RPBE": 0.59}, "binding_to_the_vacancy_eV": {"r²SCAN": 0.14, "PBEsol": 0.04, "RPBE": 0.18}, "activation_over_the_host's_own_atom_eV": {"r²SCAN": -0.99, "PBEsol": -0.96, "RPBE": -0.93}, "barrier_of_the_host's_own_atom_eV": {"r²SCAN": 1.7, "PBEsol": 1.74, "RPBE": 1.56}, "vacancy's_formation_energy_with_no_guest_eV": {"r²SCAN": 1.11, "PBEsol": 1.45, "RPBE": 1.13}, "log10_of_the_hop's_rate_per_s": {"100 °C": {"r²SCAN": 1.4, "PBEsol": 1.8, "RPBE": 1.9, "spread": 0.5}, "400 °C": {"r²SCAN": 6.8, "PBEsol": 7.0, "RPBE": 7.0, "spread": 0.2}}, "in_r²SCAN": {"with_no_vacancy": {"distance_from_the_site_Å": 0.3, "neighbours": {"B": {"count": 4, "shortest_Å": 2.1, "mean_Å": 2.25}, "Ru": {"count": 9, "shortest_Å": 2.48, "mean_Å": 2.66}}, "charge_e": 0.21, "volume_Å³": 9.5, "moment_μB": 0.0}, "at_the_start": {"neighbours": {"B": {"count": 3, "shortest_Å": 2.07, "mean_Å": 2.15}, "Ru": {"count": 9, "shortest_Å": 2.51, "mean_Å": 2.78}}, "charge_e": 0.21, "volume_Å³": 10.8, "moment_μB": 0.0, "atoms_near": "B -1.09 0.69 -1.62; B 1.52 1.29 0.77; B 0.09 -1.30 1.81; Ru -1.93 -0.55 1.51; Ru 0.40 2.13 -1.36; Ru 1.26 -1.97 -1.19; Ru 2.15 -0.65 1.40; Ru -0.81 -2.66 0.33; Ru -2.41 -0.98 -1.11; Ru 2.60 0.70 -0.96; Ru -0.13 2.62 1.52; B 1.68 -0.45 -2.52; Ru -0.11 0.42 3.16; B -1.56 2.45 -1.98"}, "at_the_top": {"neighbours": {"B": {"count": 2, "shortest_Å": 2.03, "mean_Å": 2.22}, "Ru": {"count": 6, "shortest_Å": 2.38, "mean_Å": 2.66}}, "charge_e": 0.23, "volume_Å³": 11.6, "moment_μB": 0.0, "atoms_near": "B 0.11 -0.23 -2.01; Ru -0.92 -1.61 1.48; B 2.33 0.35 0.55; Ru 1.52 1.26 -1.50; Ru 0.94 1.80 1.43; Ru -1.41 -1.88 -1.20; B -0.49 1.56 -2.09; Ru -1.48 0.70 2.28; B 1.18 -2.15 1.45; B -2.87 1.16 0.45; Ru 0.95 -0.49 2.97; Ru 0.09 3.19 -0.68; Ru -1.62 -0.02 -3.15"}, "moving_most_across_the_top": "the guest", "at_the_end": {"neighbours": {"B": {"count": 3, "shortest_Å": 2.15, "mean_Å": 2.17}, "Ru": {"count": 11, "shortest_Å": 2.61, "mean_Å": 2.84}}, "charge_e": 0.24, "volume_Å³": 10.8, "moment_μB": 0.0}, "jump_Å": 2.53, "neighbours_left_behind": 7, "other_atoms_that_moved_over_1_Å": ["B 1.2"], "band": [[0.0, 0.0], [0.2, 0.1], [0.6, 0.38], [0.9, 0.67], [1.4, 0.84], [1.9, 0.67], [2.3, 0.3], [2.6, 0.18], [2.5, 0.25], [2.5, 0.36], [2.5, 0.22]], "band's_warnings": ["neb_end_point"], "moved_with_spin": false, "rise_in_the_cell's_pressure_from_start_to_top_GPa": 0.1, "estimated_change_at_a_relaxed_volume_eV": {"barrier": 0.0}}, "notes_on_the_results": {"doubts": ["At the start, a host atom lies over 1 Å from its place in the hop of the host's own atom."]}}], "run_times": ["r²SCAN relaxations and elastic bands in our DFT code, for a hop into a vacancy, 4 runs (107 atoms): 33 to 49 s each on one H200.", "searches for lower electronic states, and single points in r²SCAN, PBEsol and RPBE, in our DFT code, 9 runs (107 to 108 atoms): 824 to 3,201 s each on 16 vCPUs (AMD EPYC, Intel Xeon).", "a search for paths on the learned potential PET-MAD-S 1.6, 4 runs (107 atoms): 450 to 583 s each on 4 vCPUs (AMD EPYC, Intel Xeon).", "r²SCAN relaxations and elastic bands in our DFT code, for a hop into a vacancy, 4 runs (107 atoms): 411 to 730 s each on 16 vCPUs (AMD EPYC).", "searches for lower electronic states, and single points in r²SCAN, PBEsol and RPBE, in our DFT code, 6 runs (107 to 108 atoms): 33 to 114 s each on one H200.", "r²SCAN relaxations in our DFT code, of a guest on the host's site, 4 runs (108 atoms): 118 to 172 s each on 8 vCPUs (AMD EPYC).", "r²SCAN relaxation of an element's crystal in our DFT code, 2 runs (1 to 2 atoms): 9 to 12 s each on 8 vCPUs (AMD EPYC).", "PBEsol relaxation of an element's crystal in our DFT code, 2 runs (1 to 2 atoms): 7 to 9 s each on 8 vCPUs (AMD EPYC).", "RPBE relaxation of an element's crystal in our DFT code, 2 runs (1 to 2 atoms): 8 s each on 8 vCPUs (AMD EPYC).", "searches for lower electronic states, and single points in r²SCAN, PBEsol and RPBE, in our DFT code (108 atoms): 31 s on one H100."]}